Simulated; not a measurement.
{"material": "amorphous La₄₀Ti₃₂Ta₂₈ oxide", "nominal_atomic_percent": {"La": 13.61, "O": 65.99, "Ta": 9.52, "Ti": 10.88}, "how_its_cells_were_made": "The learned potential PET-MAD-S 1.6 cooled 6 melts of about 101 atoms (starting temperature 4000 to 4400 K) at 88 to 97 K/ps, with its pressure corrected to DFT's, to 45% of their starting temperature, and then to 300 K in a few ps. VASP, in r²SCAN+rVV10 without spin, then relaxed each glass's atoms and volume at 0 K. Springs kept the hot anions from pairing. So fast a quench leaves more disorder than a real glass has, and the composition may really crystallise or unmix.", "cell": "Number 1 of 6. One cell's values scatter about the glass's.", "atoms_in_the_cell": {"La": 14, "O": 68, "Ta": 10, "Ti": 11}, "structure": {"method": "A learned potential's quench, last relaxed in r²SCAN+rVV10 by our DFT code.", "cubic_cell_side_angstrom": 11.365, "positions_angstrom": {"La": [[11.15, 8.25, 8.82], [7.95, 6.44, 2.44], [6.75, 5.48, 10.12], [0.28, 1.63, 3.81], [4.05, 3.92, 4.44], [2.95, 4.39, 10.06], [11.23, 6.09, 4.8], [6.16, 0.3, 6.68], [3.26, 1.89, 1.45], [8.28, 3.73, 5.28], [5.39, 10.04, 2.51], [10.79, 0.94, 7.1], [1.73, 8.99, 3.74], [4.3, 6.65, 1.64]], "O": [[3.52, 3.48, 6.83], [1.58, 10.97, 4.86], [5.03, 5.96, 3.82], [7.26, 7.68, 9.29], [5.07, 2.79, 2.74], [9.66, 3.89, 10.16], [5.19, 0.74, 9.16], [6.19, 5.17, 1.07], [1.18, 0.33, 8.8], [1.74, 4.45, 5.0], [7.55, 0.07, 10.69], [0.48, 9.82, 10.51], [2.84, 1.85, 3.96], [3.03, 8.18, 5.69], [7.56, 4.0, 3.01], [1.56, 6.36, 2.79], [1.38, 1.94, 6.22], [3.02, 4.57, 1.14], [7.45, 2.09, 0.85], [6.65, 5.92, 7.43], [5.97, 3.54, 6.08], [10.21, 2.48, 5.25], [4.13, 6.05, 6.29], [3.22, 10.36, 10.08], [8.21, 1.19, 7.72], [2.31, 8.03, 9.02], [7.62, 11.0, 2.38], [5.05, 2.89, 0.09], [2.29, 5.42, 7.97], [2.91, 10.65, 2.06], [0.77, 3.32, 8.56], [4.51, 6.64, 10.52], [0.9, 7.41, 6.84], [10.75, 8.45, 4.62], [10.42, 6.1, 9.16], [10.1, 11.12, 0.52], [4.6, 11.18, 4.77], [5.7, 9.3, 10.57], [7.86, 10.08, 4.98], [11.22, 4.81, 6.74], [9.26, 8.49, 1.98], [5.99, 8.22, 5.68], [0.85, 5.04, 11.08], [5.0, 4.39, 8.93], [1.42, 0.59, 0.31], [5.05, 0.35, 0.74], [10.1, 11.17, 4.92], [10.95, 7.44, 11.25], [2.97, 2.05, 10.03], [0.63, 9.39, 1.65], [9.16, 3.57, 7.72], [1.03, 3.15, 2.2], [3.11, 8.48, 0.39], [3.94, 8.33, 3.38], [4.67, 8.06, 8.13], [8.54, 6.14, 0.1], [9.12, 9.21, 10.35], [8.61, 7.97, 6.68], [10.16, 1.23, 9.58], [10.36, 9.96, 7.26], [6.21, 8.0, 1.99], [10.53, 5.29, 1.65], [9.1, 5.76, 4.48], [3.59, 0.48, 7.14], [7.01, 2.84, 9.75], [9.46, 1.28, 2.67], [7.0, 9.83, 8.02], [7.4, 1.37, 4.88]], "Ta": [[8.67, 2.37, 9.12], [5.96, 1.35, 10.81], [1.12, 4.92, 1.61], [4.11, 8.42, 9.98], [10.3, 9.05, 0.63], [2.69, 7.18, 7.34], [9.54, 9.38, 5.67], [6.84, 7.82, 7.41], [1.63, 3.75, 6.76], [3.11, 0.54, 9.0]], "Ti": [[8.46, 0.29, 4.03], [0.14, 0.24, 10.48], [5.14, 4.67, 7.2], [4.59, 7.41, 4.89], [10.67, 4.45, 8.48], [6.43, 3.46, 1.76], [3.03, 0.57, 5.27], [10.2, 5.62, 11.17], [2.08, 10.03, 0.6], [7.39, 9.61, 9.83], [8.56, 0.62, 1.2]]}}, "density": {"method": "The volume that VASP's r²SCAN+rVV10 gave after the learned potential's quench.", "known_error": "It was 4% from the measured density (root mean square) in 45 oxide glasses and dense films.", "g_per_cm3": 6.07}, "thermal_conductivity": {"method": "Calculated by the harmonic theory of Allen and Feldman, in r²SCAN+rVV10 without spin, by our plane-wave PAW DFT code. That relaxed the cell's atoms again at its volume, to 0.003 eV/Å, and found its force constants by perturbation theory, at 500 eV and Γ. They were interpolated to 4×4×4 wavevectors, with the long-ranged forces of the Born charges. A mode's diffusivity sums its couplings to the others by the heat flux, and we gave that sum's delta function a Gaussian's standard deviation of 0.98 meV, which is four spacings of the lower half of the modes. The modes have Bose–Einstein statistics, and the structure is frozen at every temperature. Anharmonicity, the long free paths of sound waves, any electrons' heat and a film's interfaces are left out.", "known_error": "It usually reads low, and it failed its check on films. For about 55 bulk oxide glasses at room temperature, it gave a median 0.8 of the measured value, and 0.65 to 1.1 for eight in ten. About a quarter of those were measured as diffusivities, which we multiplied by our own heat capacities. For 19 oxide and nitride films the median was 0.8 too, but that range was 0.5 to 1.6, and it predicted the changes between one laboratory's films no better than assuming none. In–Zn and In–Ga–Zn oxides read 0.45 to 0.75, and no oxide of Hf or Zr could be checked. Other temperatures are nearly unchecked, and the cold values can be much lower still, as Si₃N₄'s was at 100 K.", "at_300_k_w_per_m_k": 0.685, "along_x_y_and_z_at_300_k_w_per_m_k": [0.721, 0.655, 0.681], "by_temperature_w_per_m_k": {"100 K": 0.362, "150 K": 0.485, "200 K": 0.574, "250 K": 0.639, "300 K": 0.685, "400 K": 0.744, "500 K": 0.778, "600 K": 0.798}}, "dielectric_response": {"method": "Perturbation theory in r²SCAN+rVV10 by our DFT code, on a shifted 2×2×2 mesh, with the ions' part from the harmonic modes at Γ. One soft mode can dominate that part in a cell.", "known_error": "These weren't themselves checked against measurements. In 356 oxide cells both constants were a median 2% above those of a method in VASP, whose static constant erred by about 25% against measured oxides. That one was 1.6 to 1.8 times too high for five of nine films with much La or Zr, and only 0.4 to 0.6 of the four highest measured constants, those of Nb₂O₅, SrTa₂O₆, LaLuO₃ and a bismuth borate.", "electronic_dielectric_constant": 4.32, "static_dielectric_constant": 22.0, "mean_born_charges_e": {"La": 4.4, "O": -2.46, "Ta": 5.57, "Ti": 4.54}}, "run_times": ["r²SCAN+rVV10 relaxation, perturbation theory with a field and Allen–Feldman sums in our DFT code (103 atoms): 657 s on 16 vCPUs (AMD EPYC)."]}